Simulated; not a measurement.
{"formula": "CuZn2GaSe4", "space_group": "R3m", "property": "lattice thermal conductivity", "of": {"temperature_K": 600}, "method": {"name": "the phonons' Boltzmann equation with three-phonon, four-phonon and isotope scattering but none by electrons, and wave-like tunnelling between branches, on forces from r²SCAN", "program": "The DFT code, phono3py 4.13 and FourPhonon 1.3, with our own scripts for the force constants", "known_error": "In our tests near 300 K, some in PBEsol, crystals that were too anharmonic for this method or had imaginary modes came out at 0.3 to 4 times the measured value."}, "notes": ["The crystal is taken as perfectly ordered, and any mixing of its elements on one kind of site, as in a solid solution, would usually lower the conductivity, and greatly if their masses differ widely.", "In r²SCAN the crystal has no gap, or one of under 0.1 eV. Heat that electrons carry, which is most of a good metal's, is left out, and so is their scattering of phonons. In our test, InAs, InSb and black phosphorus, whose calculated gaps are under 0.1 eV, came within 13% of their measured conductivities. Cu, TiC and θ-TaN came within 15% of the lattice's part in published calculations that have that scattering, but W was 4 times as high. Al was about 2 to 3.5 times as high as published even without it. TiN, HfN, TaC and NbC, which were checked for their high values, were 4 to 9 times as high as published lattice parts.", "An element's sites are numbered in the order in which the structure lists them.", "The supercells' electrons are smeared by 0.2 eV, which weakens any anomaly that comes from the Fermi surface.", "Wavevectors q are in the reciprocal axes of the conventional cell.", "The remaining notes are on the crystal's structure and ground state.", "r²SCAN puts Cu's and Ag's filled d levels too high, so such a compound's gap is typically 0.6 to 1.1 eV too narrow, and can close."], "caution": "Some of these results are doubtful; see the notes after them.", "structure": {"cell": {"a": 4.017, "c": 38.998}, "sites": [["Cu", "3a", 0, 0, 0], ["Zn", "3a", 0, 0, 0.2622], ["Zn", "3a", 0, 0, 0.5114], ["Ga", "3a", 0, 0, 0.7588], ["Se", "3a", 0, 0, 0.0683], ["Se", "3a", 0, 0, 0.3234], ["Se", "3a", 0, 0, 0.5723], ["Se", "3a", 0, 0, 0.8216]], "relaxed_in": "r²SCAN", "starting_structure": "a calculated one from the Alexandria database"}, "values": {"conductivity_W_per_m_K": null}, "ground_state": {"method": "r²SCAN", "program": "dft", "energy_above_hull_meV_per_atom": 107, "magnetic_order": "none"}, "notes_on_the_results": {"notes": ["The conductivity isn't settled, since in displacements as large as thermal motion's at 600 K the cubic forces are 33.5% of the harmonic ones, and we trust force constants of the lattice at rest only up to 30%. The fitted force constants give no imaginary phonon.", "Its phonons' widths are on average 22.8% of their frequencies, counting none as over 100%, where we trust this perturbation theory only up to 8%. Without four-phonon scattering, whose calculated rates are unsure once they are so high, the mean width would be 8.5%. The solution itself came to 0.54 W/(m K), as a mean over directions. That and the figures below may be far off, and count as no values. In our tests, crystals that were too anharmonic mostly came out at 0.4 to 0.9 times their measured conductivities, but CuI at 4 times. The force constants were fitted to the forces in 170 randomly displaced supercells, without the long-range forces of Born charges, which need a gap.", "By direction, the solution came to 0.59 W/(m K) in the plane of a and b, and 0.43 along c.", "The heat capacity is 1.80 MJ/(m³ K). In displacements as large as classical thermal motion's, the cubic forces are 34% of the harmonic ones. The strongest bonds set that figure, which says little of a loosely held atom. Over all the modes, most of which carry little heat, the phonons' widths are on average 22.8% of their frequencies, and would be 8.5% without four-phonon scattering. Four-phonon collisions make 32% of the scattering of those that carry the heat.", "Half of the heat is carried by phonons below 54 cm⁻¹, and nine tenths below 149, in a spectrum that reaches 257. Half is carried by free paths of over 1.6 nm, in modes that hold 2.7% of the heat capacity. Half is carried by phonons that are faster than 1.7 km/s, and half by those that live longer than 1.2 ps. These medians follow whichever modes still carry the heat, so more scattering can raise them.", "By frequency, in steps of 20 cm⁻¹ from zero, the shares of the heat are 25, 18, 11, 17, 6, 4, 5, 8 and 3%, with 4% above 180. By branch, counted from the lowest at each wavevector, the first 6 carry 21, 16, 10, 4, 5 and 5%, and the other 18 together 39%.", "These are the 8 modes with the largest shares of the heat on this mesh of 1,521 wavevectors, each with its number of equivalent wavevectors, its frequency, speed and lifetime, and their joint share: branch 1 at q = (1/13, 0, 0), ×6, 14 cm⁻¹, 2.0 km/s, 17 ps, 4.3%; branch 1 at q = (0, 0, 1/3), ×2, 5 cm⁻¹, 1.9 km/s, 160 ps, 3.9%; branch 2 at q = (0, 0, 1/3), ×2, 5 cm⁻¹, 1.9 km/s, 160 ps, 3.9%; branch 2 at q = (0, 1/13, 1/3), ×6, 17 cm⁻¹, 2.2 km/s, 8.3 ps, 2.2%; branch 3 at q = (1/13, 0, 0), ×6, 30 cm⁻¹, 3.8 km/s, 1.9 ps, 1.9%; branch 3 at q = (0, 1/13, 1/3), ×6, 29 cm⁻¹, 3.6 km/s, 2.5 ps, 1.8%; branch 2 at q = (1/13, 0, 0), ×6, 15 cm⁻¹, 2.1 km/s, 6.3 ps, 1.8%; branch 1 at q = (1/13, 0, 1/3), ×6, 14 cm⁻¹, 1.8 km/s, 8.8 ps, 1.6%. The modes nearest Γ also stand for the longer waves that the mesh misses, so their shares, and those of the lowest frequencies, depend on the mesh. The four-phonon rates are sampled at random, so the lifetime and share of a mode that is scattered mostly that way can be far off.", "It would be 63% higher without four-phonon scattering, the same with one isotope of each element, and 1% lower by relaxation times, which treat every collision as resisting the flow. Tunnelling between modes gives 43% of it, or 0.23 W/(m K), which is left out of the shares of the heat above. In grains of 100 nm, whose walls scatter every phonon, it is 0.50 W/(m K), or 93% as much. That includes 0.23 W/(m K) of tunnelling, which was calculated again with the walls' scattering added to the modes' widths. Of the heat in those grains, tunnelling aside, half is carried below 61 cm⁻¹ and nine tenths below 152, and the lowest three branches carry 41%. With tunnelling, the conductivity within such a grain is 0.57 W/(m K) along a, 0.57 along b and 0.37 along c. Tunnelling isn't calculated again for the mean values without four-phonon scattering and with one isotope of each element, but is held at 0.23 W/(m K).", "By the fitted force constants, the lowest optical mode at Γ is 37 cm⁻¹, moving the atoms mostly perpendicular to c, with 51% of its kinetic energy on Se (24% on Se2 and 15% on Se4), 22% on Cu and 18% on Zn (13% on Zn2); and the lowest mode of the waves that double the cell, at q = (0, 0, 3/2), is 21 cm⁻¹, moving the atoms mostly perpendicular to c, with 53% of its kinetic energy on Se (20% on Se4 and 20% on Se3) and 35% on Zn (18% on Zn2 and 17% on Zn1). Under 40 cm⁻¹ the fit can be off by tens of cm⁻¹, and can hide a weak instability. A mode can be low because its atoms are heavy, so these shares needn't show which atom is held most loosely.", "At 600 K its phonons are strongly damped. Heat then also shifts their frequencies, which is left out, and can change the value by a third or more.", "A separate calculation of its harmonic spectrum, by frozen waves, found no imaginary mode at its own wavevectors.", "The remaining notes are on the crystal's structure and ground state.", "Another structure of this formula, one from the Materials Project in space group I-42m, lies 103 meV per atom below the crystal."]}, "run_times": {"this_property": ["Drawing of randomly displaced supercells: 1 s on 4 vCPUs (Intel Xeon).", "r²SCAN single point, 174 runs: from 10 s (24 atoms, 32 k-points) to 96 s (40 atoms, 54 k-points) on 16 vCPUs, summing to 75 min.", "phono3py and FourPhonon, phonon Boltzmann transport with three-phonon scattering and randomly sampled four-phonon processes, after a fit of force constants to given forces (8 atoms, 1,521 three-phonon q-points): 2.5 min on 16 vCPUs (AMD EPYC).", "Together these used 21 vCPU-hours."]}}